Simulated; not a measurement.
{"formula": "Fe5Ge", "space_group": "Cmmm", "property": "plasma frequency and Fermi velocity", "method": {"name": "r²SCAN", "program": "The DFT code and BoltzTraP2 26.3.1", "known_error": "In our tests on 28 metals, its plasma frequencies missed the measured ones by 13% in the median and were mostly too high, most of all in the magnets Fe and FeSn, at 1.7 and 2.6 times the measured."}, "notes": ["BoltzTraP2 interpolated the bands from 1156 irreducible k-points. The sums over the Fermi surface are at 300 K, without spin–orbit coupling. The plasma frequency is Drude's, unscreened. All electrons are taken to have one mean free path λ, which isn't calculated. Correlations that make electrons heavier are left out.", "These are the figures of the magnetic order that is given, and can change much with that order.", "The remaining notes are on the crystal's structure and ground state.", "r²SCAN puts the magnetic metals Cr, Fe and Co too low in energy beside many of their compounds, so one that has been made can seem unstable, most of all where that element is among its competing phases.", "r²SCAN can give a metal moments that are too large, or that the real one lacks, and can choose the wrong order."], "caution": "The crystal's structure or ground state is in some doubt; see the notes after the results.", "structure": {"cell": {"a": 3.95, "b": 11.729, "c": 3.133}, "sites": [["Fe", "2a", 0, 0, 0], ["Fe", "4i", 0, 0.3305, 0], ["Fe", "4j", 0, 0.1638, 0.5], ["Ge", "2c", 0.5, 0, 0.5]], "relaxed_in": "r²SCAN", "starting_structure": "a calculated one from the Alexandria database"}, "values": {"plasma_frequency_eV": 5.1, "rms_fermi_velocity_1e5_m_per_s": 4.74, "resistivity_times_mean_free_path_1e-16_ohm_m2": 11.2, "lowest_plasma_frequency_eV": 4.99, "highest_plasma_frequency_eV": 5.18, "resistivity_times_mean_free_path_along_best_axis_1e-16_ohm_m2": 10.5, "resistivity_times_mean_free_path_along_worst_axis_1e-16_ohm_m2": 12.2, "spin_polarisation_of_current_percent": 62}, "ground_state": {"method": "r²SCAN", "program": "dft", "energy_above_hull_meV_per_atom": 30, "magnetic_order": "ferromagnetic"}, "notes_on_the_results": {"notes": ["The plasma frequency is 5.18 eV along a, 5.14 along c and 4.99 along b, with a root mean square of 5.10.", "The resistivity times λ is 10.5 × 10⁻¹⁶ Ω m² along c, 11.0 along a and 12.2 along b, with a harmonic mean of 11.2.", "The mean plasma frequency is 4.60 eV for the majority spin and 2.22 eV for the minority spin, which add in squares. In these sums the two spins have 0.16 and 0.38 states per eV and atom, with root-mean-square velocities of 7.83 and 2.46 × 10⁵ m/s. With one relaxation time, the current's spin polarisation is 62%, in favour of the majority spin.", "The remaining notes are on the crystal's structure and ground state.", "Another structure of this formula, one from OQMD in space group P-3m1, lies 22 meV per atom below the crystal."]}, "run_times": {"this_property": ["r²SCAN single point with band energies, 6 runs (6 atoms, 1,188 k-points, spin-polarised): from 13 s (bands at 170 k-points) to 20 s (bands at 578 k-points) on 16 vCPUs (AMD EPYC), summing to 1.7 min.", "BoltzTraP2, band interpolation and Boltzmann transport, 3 runs (6 atoms, 9 bands): from 18 s (170 irreducible k-points) to 25 s (1,156 irreducible k-points) on 4 vCPUs (Intel Xeon), summing to 66 s.", "Together these used 31 vCPU-minutes."]}}